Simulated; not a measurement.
{"title": "Cl₂ breaking the Ge–Si back bond of (*Ge)(*Si)GeCl₂, on Si₀.₅Ge₀.₅(100)-(2×1), with one Cl on each dimer atom (after 1 Cl₂), at site 5", "sort": "cleavage of a back bond", "process": "chemical etching, by neutral molecules or atoms in a vacuum, with no ions, light or solvent", "equation": "(*Ge)(*Si)GeCl₂ + Cl₂(g) → (*Ge)GeCl₃ + *SiCl", "notation": "A star marks an atom that is bound to the rest of the solid, a dot a dangling bond, and (g) one molecule or atom in the gas.", "surface": "Si₀.₅Ge₀.₅(100)-(2×1), with one Cl on each dimer atom. The surface had already been through (*Ge)(*Si)(*SiCl)GeCl + Cl₂(g) → (*Ge)(*Si)GeCl₂ + *SiCl₂. Each earlier step gave the lowest such product that a search found, whatever its barrier.", "molecules": ["Cl₂, chlorine"], "series": [{"series": "A molecule breaks one of a surface atom's bonds (the proton's relay: none; the surface: Si₀.₅Ge₀.₅(100)-(2×1), with one Cl on each dimer atom; the site: 5; the bond: to *Si (a back bond); the atom's end groups: Cl₂; the atom's bonds to the solid: 2; the earlier steps: 1 × Cl₂)", "what_changes": "the etchant", "here": "Cl₂"}, {"series": "A molecule breaks one of a surface atom's bonds (the etchant: Cl₂; the proton's relay: none; the surface: Si₀.₅Ge₀.₅(100)-(2×1), with one Cl on each dimer atom; the site: 5; the atom's end groups: Cl₂; the atom's bonds to the solid: 2; the earlier steps: 1 × Cl₂; the kind of bond: one to the solid)", "what_changes": "the bond", "here": "to *Si (a back bond)"}, {"series": "A molecule breaks one of a surface atom's bonds (the etchant: Cl₂; the proton's relay: none; the atom's end groups: Cl₂; the atom's bonds to the solid: 2; the earlier steps: 1 × Cl₂; the kind of bond: one to the solid)", "what_changes": "the surface and its site, and where an atom has unlike bonds the one that breaks", "here": "Si₀.₅Ge₀.₅(100)-(2×1), with one Cl on each dimer atom; site 5; (*Ge)(*Si)GeCl₂; bond to *Si (a back bond)"}, {"series": "A molecule breaks one of a surface atom's bonds (the etchant: Cl₂; the proton's relay: none; the surface: Si₀.₅Ge₀.₅(100)-(2×1), with one Cl on each dimer atom; the site: 5; the atom's end groups at first: Cl; the kind of bond: one to the solid; the earlier steps' gas: Cl₂)", "what_changes": "the number of earlier steps on that atom, and where an atom has unlike bonds the one that breaks", "here": "1, (*Ge)(*Si)GeCl₂, bond to *Si (a back bond)"}, {"series": "A molecule breaks one of a surface atom's bonds (the etchant: X₂; the proton's relay: none; the surface: Si₀.₅Ge₀.₅(100)-(2×1), with one X on each dimer atom; the site: atom 54, (*Ge)(*Si)GeX₂; the bond: to *Si (a back bond); the atom's end groups: X₂; the atom's bonds to the solid: 2; the earlier steps: 1 × X₂)", "what_changes": "the halogen X", "here": "Cl"}], "method": {"slab": "The slab was cut from the bulk crystal, with 7 atomic layers and an H-capped back. The lowest 2 layers and their H are held. For this record DFT relaxed all but the 32 held atoms of the slab's 82 (Ge₂₈Si₂₈H₁₆Cl₁₀), in a periodic cell of 11.07 by 11.07 Å at 90° (1.22 nm²) that is 25 Å high. The cell's sides and the held atoms' places were set beforehand, with our DFT code, another plane-wave PAW code.", "dft": "Plane-wave PAW DFT in VASP 6.6.1, with a cutoff of 500 eV, a 2×2 mesh of k-points shifted from Γ by 0.5 and 0.5 of a step, Gaussian smearing of 0.01 eV and a dipole correction. Each gas is one molecule in a box, at the same cutoff. The PAW datasets are VASP's Cl_h, Ge_GW, Ge_d, H_GW and Si, whose projectors are applied in real space on slabs. Of an element's two, the one with the d shell as valence is for its atoms in the bonds that the search named, those that leave, those bound to N, O or F before the step, and a gas's. Structures were converged on r²SCAN+rVV10's own forces, to 0.03 eV/Å unless a doubt says otherwise, by our optimiser, in which a learned potential only chooses the next point. Each energy is then a single point from a fresh start, with its total moment held at a whole number. Where a closed shell on a slab had orbitals that polarise easily, or a narrow gap, a start with opposed moments was tried too, and a triplet if that won, if the gap was narrow or, in r²SCAN+rVV10, if one atom had filled and empty levels close together. A molecule with a small gap was tried at other total moments. Other methods began from r²SCAN+rVV10's moments, and on a slab kept an open shell's total. The lowest state is given, and that search can miss a lower one. The values in HSE06-D3(BJ), rev-vdW-DF2 and RPBE are such single points on r²SCAN+rVV10's structures, and not those methods' own minima or saddles. RPBE has no dispersion term, so can put a state that dispersion binds, as it does a large adsorbed molecule, far too high. Short launches in RPBE start each run, seed its spins, and print the charges of r²SCAN+rVV10's orbitals, which they then hold still. Their energies and forces, of which VASP can warn, aren't used. HSE06's exact exchange is on VASP's coarser grid (PRECFOCK = Fast), which by an estimate puts about 1% of such cases off by 0.02 to 0.05 eV, or over 10% of a small value.", "search": "Paths were searched with the potential PET-MAD (PET-MAD-S 1.6, learned from r²SCAN without spin), with D3(BJ) added. From 1 choice of reacting atoms it relaxed 80 poses with the bonds half made, tried to climb from 2 of them to saddles, and drove the bonds from 26 other starts, and found 0 paths. A path, or another reaction altogether, may exist. Beside those counts, a second search from 21 new starts, with another learned potential, offered DFT no further path. Paths that begin after some other reaction were refused. That was so for 8 of the first search's tries, so another reaction may come first. Products with no other broken bond were also sought from every side of the bond. A further try sought open lines along which to lead the etchant to the bond, but none looked promising in PET-MAD, so DFT followed none.", "zero_point_terms": "They are harmonic, from the vibrations of 10 atoms at and around the reacting bonds, with all the others held. DFT's are from central differences of 0.03 Å, which soften the turning of an X–H, so that a free H₂'s or HF's reads up to about 200i cm⁻¹. "}, "known_errors": ["Where 17 saddles from the same search were set against experiments, mostly for small molecules on silicon and metals, r²SCAN+rVV10's energy from the gas was off by 0.38 eV on average (70% of their mean size), and too low in 16. Against seven measured activation energies of eliminations from silanes, halodisilanes and germanes in the gas, r²SCAN+rVV10 with zero-point terms was off by 0.18 eV on average (8%), and missed our mark on the changes between like reactions (0.28 eV off, or about 100% of their mean size). On those molecules ωB97M-V (7%) and CCSD(T) (5%) met our marks. The highest step of one atom's removal didn't predict the measured activation energies of eight whole etches of Si and SiO₂, and missed our mark. Three of those, all by halogens or their atoms, had a stage for which no path to a stable product was found, and the other five were off by 0.8 eV on average (about 80%). These checks, and any counts of repeated searches, are from calculations in our DFT code, another code. The quickest 26 of 28 steps that were searched afresh in both codes had the same sort of outcome, though in one a search found only a part of the path. Their r²SCAN+rVV10 barriers and other energies differed by a mean 0.018 eV (under 2%), and by at most 0.05 eV but for two reaction energies (0.13 and 0.28 eV), whose searches probably found different products. The other 2 weren't compared.", "In a random 44 steps with a whole barrier, a harder search from another seed moved that by a mean 0.04 eV (3%), and lowered no highest saddle by over 0.05 eV, but in two it found only a barrier 0.3 or 0.5 eV (5 or 48%) higher. Of eight with a partial or stray path, it lowered one by 1.05 eV (75% of those barriers' mean). Of 11 with no barrier, it gave a saddle in one. ", "Energies are electronic ones, extrapolated to no smearing, with no zero-point, thermal or entropy terms and no spin–orbit coupling. They hold for this slab and coverage, and the slab's size wasn't varied for this case.", "A surface that earlier steps prepared may not be in its lowest form. "], "doubts": ["In this step both of the molecule's halves form new bonds. A step in which one atom is taken and the rest escapes as a radical wasn't searched, and may be easier.", "The alloy is one random arrangement, with each layer half Ge and every dimer Si–Ge, whereas Ge gathers at a real face.", "Some of these results are doubtful; see the notes after them."], "reacting_bonds": {"mechanism_searched": "The reacting Ge atom gains Cl, and the Si atom from which it parts gains Cl.", "where_the_product's_search_began": "directly", "bonds_to_form": ["Ge54–Cl83", "Si43–Cl84"], "bonds_to_break": ["Cl83–Cl84", "Ge54–Si43"]}, "outcome": "No path for this step was found, so the barrier is unknown. The search ended thus: “The search with the potential found no path.” The product is the lowest that a separate search with the potential found, relaxed by DFT.", "values": [{"quantity": "barrier", "definition": "No path was found.", "eV": null}, {"quantity": "reaction energy", "definition": "The energy of the surface after the step less that of the reactants apart. It's negative where the step releases energy.", "eV": {"r²SCAN+rVV10": -2.53, "HSE06-D3(BJ)": -2.37, "rev-vdW-DF2": -2.32, "RPBE": -1.31}, "agreement": "The slab's 3 methods with dispersion agree on the sign, and span 0.21 eV, or 8% of r²SCAN+rVV10's value. RPBE, without dispersion, has the same sign as r²SCAN+rVV10.", "zero_point_term_to_add_eV": {"r²SCAN+rVV10": 0.05}}], "states": {"about": "All of these are r²SCAN+rVV10's, unless a key names another method. An atom's number is its place in the cell, and a bonded neighbour is any atom within about 1.3 times the sum of the covalent radii, which at a saddle can be a mere contact. Energies count from the surface before the step, with any arriving gas far away. A slab's gap and edges are those of the whole thin slab at its k-points, surface states and underside included, so they aren't the material's own. Those points omit Γ, so they can overstate even the slab's gap, and serve only to compare states. Where a molecule has no bound empty level, its LUMO is a state of its box. The dipole is the whole cell's, and is positive where its positive end is on top. Bader's charges are left out where their basins were doubtful, and on a slab with covalent bonds between like atoms, where their signs can mislead. Hirshfeld's are on another scale, and are usually several times smaller. ", "in_order": [{"state": "the surface before the step", "is": "a minimum", "lengths_Å": {"Ge54–Si43": 2.44}, "bonded_neighbours_Å": {"Si43": "Si51 2.35, Si35 2.36, Si34 2.42, Ge54 2.44", "Ge54": "Cl81 2.18, Cl78 2.27, Si43 2.44, Ge46 2.52"}, "hirshfeld_charges_e": {"Si43": -0.01, "Ge54": 0.22}, "gap_eV": {"r²SCAN+rVV10": 1.43, "HSE06-D3(BJ)": 1.85}, "band_edges_from_the_vacuum_eV": {"r²SCAN+rVV10": {"highest_filled": -6.28, "lowest_empty": -4.85}, "HSE06-D3(BJ)": {"highest_filled": -6.56, "lowest_empty": -4.71}}, "dipole_e_Å": -0.89}, {"state": "the arriving gas", "is": "a molecule of Cl₂", "lengths_Å": {"Cl83–Cl84": 1.99}, "bonded_neighbours_Å": {"Cl83": "Cl84 1.99", "Cl84": "Cl83 1.99"}, "hirshfeld_charges_e": {"Cl83": 0.0, "Cl84": 0.0}, "homo_lumo_gap_eV": {"r²SCAN+rVV10": 3.5, "HSE06-D3(BJ)": 4.8}}, {"state": "the surface after the step", "is": "a minimum", "energy_eV": -2.53, "lengths_Å": {"Ge54–Cl83": 2.17, "Si43–Cl84": 2.1, "Cl83–Cl84": 3.2, "Ge54–Si43": 4.66}, "bonded_neighbours_Å": {"Si43": "Cl84 2.10, Si34 2.33, Si51 2.33, Si35 2.39", "Ge54": "Cl83 2.17, Cl78 2.17, Cl81 2.17, Ge46 2.59", "Cl83": "Ge54 2.17", "Cl84": "Si43 2.10"}, "hirshfeld_charges_e": {"Si43": 0.08, "Ge54": 0.25, "Cl83": -0.14, "Cl84": -0.04}, "gap_eV": {"r²SCAN+rVV10": 1.54, "HSE06-D3(BJ)": 1.97}, "band_edges_from_the_vacuum_eV": {"r²SCAN+rVV10": {"highest_filled": -6.55, "lowest_empty": -5.02}, "HSE06-D3(BJ)": {"highest_filled": -6.83, "lowest_empty": -4.86}}, "dipole_e_Å": -1.04}]}, "structures": {"about": "Positions in Å of the reacting groups and the atoms that hold them, with the vacuum along +z. The minima and saddles are r²SCAN+rVV10's. The slab is periodic in its plane, so two bonded atoms may be printed a cell apart.", "the surface before the step": "Si34 5.53 8.34 12.67; Si35 2.72 11.05 12.41; Si43 4.09 9.84 13.91; Ge46 1.43 6.85 14.02; Si51 4.96 11.61 15.18; Ge54 3.08 8.18 15.39; Cl78 5.24 8.05 16.07; Cl81 2.44 7.62 17.40", "the surface after the step": "Si34 5.66 8.35 12.41; Si35 2.71 10.97 12.44; Si43 4.34 9.77 13.71; Ge46 1.17 6.84 14.34; Si51 5.05 11.52 15.08; Ge54 1.83 7.34 16.79; Cl78 2.25 5.24 17.15; Cl81 0.01 7.94 17.80; Cl83 3.28 8.23 18.13; Cl84 4.07 8.17 15.03"}, "notes_on_the_results": {"doubts": ["The layer is crowded, with a Cl of the reacting atom 3.04 Å from another atom's, and the energies include that strain or its relief."]}, "run_times": ["search for the lowest product with the learned potential PET-MAD and D3(BJ), 2 runs (82 to 84 atoms): 161 to 259 s each on 16 vCPUs (AMD EPYC).", "relaxations with the learned potential PET-MAD and D3(BJ) (82 atoms): 155 s on 8 vCPUs (AMD EPYC).", "search for the step's paths with the learned potential PET-MAD and D3(BJ), 2 runs (84 atoms): 1,936 to 3,331 s each on 16 vCPUs (AMD EPYC).", "starts for a second search with the learned potential PET-MAD and D3(BJ), 2 runs (84 atoms): 258 to 263 s each on 8 vCPUs (AMD EPYC).", "searches for saddles and their ends with a learned potential, and not DFT, 2 runs (84 atoms): 37 to 100 s each on one shared H100.", "single points of a molecule or a capped cluster in HSE06-D3(BJ), ωB97M-V, r²SCAN+rVV10, in a triple-zeta basis, in PySCF, 4 runs (20 to 22 atoms): 159 to 364 s each on 16 vCPUs (AMD EPYC).", "single points of a molecule or a capped cluster in HSE06-D3(BJ), ωB97M-V, r²SCAN+rVV10, in a triple-zeta basis, in PySCF (2 atoms): 11 s on 8 vCPUs (Intel Xeon).", "search for open lines to the bond with the learned potential PET-MAD and D3(BJ) (84 atoms): 582 s on 16 vCPUs (AMD EPYC).", "search for an intact product with the learned potential PET-MAD and D3(BJ) (84 atoms): 526 s on 16 vCPUs (AMD EPYC)."]}